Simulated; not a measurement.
{"formula": "BaCa2Ga2", "space_group": "C2/m", "property": "plasma frequency and Fermi velocity", "method": {"name": "r²SCAN", "program": "The DFT code and BoltzTraP2 26.3.1", "known_error": "In our tests on 28 metals, its plasma frequencies missed the measured ones by 13% in the median and were mostly too high, most of all in the magnets Fe and FeSn, at 1.7 and 2.6 times the measured."}, "notes": ["BoltzTraP2 interpolated the bands from 321 irreducible k-points. The sums over the Fermi surface are at 300 K, without spin–orbit coupling. The plasma frequency is Drude's, unscreened. All electrons are taken to have one mean free path λ, which isn't calculated. Correlations that make electrons heavier are left out.", "These are the figures of the magnetic order that is given, and can change much with that order."], "caution": "The crystal's structure or ground state is in some doubt; see the notes after the results.", "values": {"plasma_frequency_eV": 2.05, "rms_fermi_velocity_1e5_m_per_s": 2.75, "resistivity_times_mean_free_path_1e-16_ohm_m2": 34.7, "lowest_plasma_frequency_eV": 1.85, "highest_plasma_frequency_eV": 2.15, "resistivity_times_mean_free_path_along_best_axis_1e-16_ohm_m2": 30.3, "resistivity_times_mean_free_path_along_worst_axis_1e-16_ohm_m2": 44.9, "spin_polarisation_of_current_percent": 9}, "structure": {"cell": {"a": 12.949, "b": 4.459, "c": 6.077, "beta": 101.65}, "sites": [["Ba", "2a", 0, 0, 0], ["Ca", "4i", 0.3425, 0, 0.413], ["Ga", "4i", 0.267, 0, 0.8931]], "relaxed_in": "r²SCAN", "starting_structure": "a calculated one from the Alexandria database"}, "ground_state": {"method": "r²SCAN", "program": "dft", "energy_above_hull_meV_per_atom": 60, "magnetic_order": "ferromagnetic", "kind_of_order_is_decided_in_this_method": false}, "notes_on_the_results": {"notes": ["The plasma frequency is 2.15 eV along c, 2.13 along b and 1.85 normal to the bc plane, with a root mean square of 2.05.", "The resistivity times λ is 30.3 × 10⁻¹⁶ Ω m² along b, 32.2 along c and 44.9 normal to the bc plane, with a harmonic mean of 34.7.", "The mean plasma frequency is 1.51 eV for the majority spin and 1.38 eV for the minority spin, which add in squares. In these sums the two spins have 0.40 and 0.33 states per eV and atom, with root-mean-square velocities of 2.76 and 2.74 × 10⁵ m/s. With one relaxation time, the current's spin polarisation is 9%, in favour of the majority spin.", "The remaining notes are on the crystal's structure and ground state.", "The magnetic order is undecided, since no order with opposed spins was tried. DFT often gives a metal weak moments that the real one lacks, so this one's may not be real."]}, "run_times": {"this_property": ["r²SCAN single point with band energies, 3 runs (5 atoms, 576 k-points, spin-polarised): from 23 s (bands at 121 k-points) to 30 s (bands at 321 k-points) on 16 vCPUs (AMD EPYC), summing to 80 s.", "BoltzTraP2, band interpolation and Boltzmann transport, 2 runs (5 atoms): 3 s (7 bands, 121 irreducible k-points) and 4 s (8 bands, 321 irreducible k-points) on 4 vCPUs (AMD EPYC).", "Together these used 22 vCPU-minutes."]}}